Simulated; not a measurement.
{"formula": "CsBi2", "space_group": "Fd-3m", "property": "the elastic constants, and the bulk, shear and Young's moduli, in HSE06+D3", "method": {"name": "small strains in HSE06, starting from the crystal as relaxed in HSE06+D3", "program": "dft", "run_in": "HSE06+D3", "as_run": ["The DFT code strained the relaxed crystal in HSE06+D3. Its stresses are corrected for a coarse k-mesh by runs of r²SCAN+rVV10. r²SCAN+rVV10 has next to no gap there, so a second coarse mesh checks that correction."], "in_general": "The crystal is relaxed in HSE06, with D3 dispersion if its ground state is in HSE06+D3 or has layers, chains or molecules, and strained slightly along each independent direction, in its magnetic order. Each cell's atoms are relaxed on a coarse k-mesh, and r²SCAN's change of stress on a fine one corrects for that, except in magnetic, correlated or nearly gapless insulators. The moduli are Hill's means at 0 K. The DFT code relaxes the crystal and each strained cell's atoms, and gives the stresses. Our own scripts combine them and fit the constants.", "caveats": ["Those differ slightly, which adds to the error of any difference between the runs, and can by itself fail a check."]}, "notes": ["The DFT code strained the relaxed crystal in HSE06+D3. Its stresses are corrected for a coarse k-mesh by runs of r²SCAN+rVV10. r²SCAN+rVV10 has next to no gap there, so a second coarse mesh checks that correction."], "structure": {"origin_choice": 2, "cell": {"a": 9.501}, "sites": [["Cs", "8a", 0.125, 0.125, 0.125], ["Bi", "16d", 0.5, 0.5, 0.5]], "relaxed_in": "HSE06+D3", "starting_structure": "a calculated one from the Materials Project"}, "values": {"bulk_modulus_in_HSE06+D3_in_GPa": 35, "shear_modulus_in_HSE06+D3_in_GPa": 13, "Young's_modulus_in_HSE06+D3_in_GPa": 36}, "notes_on_the_results": {"notes": ["Elastic constants in GPa (atoms relaxed under strains of about 2%): C₁₁ = 57.6, C₁₂ = 24.3, C₄₄ = 11.7.", "A polycrystal, by Hill's mean: bulk modulus 35.4 GPa, shear modulus 13.5 GPa, Young's modulus 35.9 GPa, Poisson's ratio 0.33.", "With 125 k-points on the coarse mesh in place of 64, the bulk and shear moduli are 35.3 and 11.1 GPa, and single strains' stiffnesses move by up to 20%.", "Held at HSE06+D3's lattice and not its own, and with its atoms relaxed, r²SCAN+rVV10 gives a bulk modulus of 41.9 GPa and a shear modulus of 14.4 GPa."], "on_the_method": {"caveats": ["With 125 k-points on the coarse mesh in place of 64, the bulk and shear moduli are 35.3 and 11.1 GPa, and single strains' stiffnesses move by up to 20%."]}}, "run_times": {"this_calculation": ["r²SCAN+rVV10 relaxation in a fixed cell for the elastic constants, 3 runs (6 atoms, 10×10×10 k-mesh): from 12 s (1 step) to 33 s (3 steps) on 16 vCPUs (AMD EPYC), summing to 66 s.", "HSE06+D3 relaxation in a fixed cell for the elastic constants, 2 runs (6 atoms, 4×4×4 k-mesh): 27 s (1 step) and 43 s (2 steps) on 16 vCPUs (AMD EPYC).", "r²SCAN+rVV10 single point for the elastic constants, 4 runs (6 atoms): from 5 s (4×4×4 k-mesh) to 5 s (5×5×5 k-mesh) on 4 vCPUs (AMD EPYC), summing to 20 s.", "r²SCAN+rVV10 single point for the elastic constants, 2 runs (6 atoms, 10×10×10 k-mesh): 14 to 15 s each on 16 vCPUs.", "HSE06+D3 single point for the elastic constants, 2 runs (6 atoms, 5×5×5 k-mesh): 80 to 91 s each on 16 vCPUs (AMD EPYC).", "Together these used 91 vCPU-minutes."]}}